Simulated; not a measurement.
{"formula": "LiYF4", "space_group": "I4_1/a", "property": "orbital make-up of the electronic states", "method": {"name": "r²SCAN, with Löwdin's projections of the states", "program": "our DFT code", "known_error": "In our tests on 61 crystals, our DFT code and VASP agreed within 0.05 eV on a centre and 1 point on a share nine times in ten, but another choice of orbitals often changes a share by 10 to 60% of itself, and typically moves a centre by 0.1 eV, or by 0.3 for an early metal's d and 0.7 for a metal's p."}, "notes": ["Our DFT code projects the states on free atoms' orbitals, made orthogonal by Löwdin's method, and our own script averages over energy, so counts and shares are approximate.", "A shell's centre is the mean energy of the middle 80% of its filled states, over all its element's atoms, and its marks are the means around their 10% and 90% points. Its count includes its share of the bonds, so a formally empty shell has one too.", "What a shell has below the lowest energy that is counted, as in the 2s bands of N, O and F, is left out, so its count can be short.", "Energies are from the valence-band top, and states are counted down to −12 eV. A shell may have gaps between its marks, so its centre is a mean and needn't be a level. Weight in a distant band can pull a mark far out, and the centre too.", "The shares of the highest filled and the lowest empty state are means over any states that are degenerate with them. Those within 0.3 eV can differ, since a flatter band nearby can outweigh that state.", "The rest of the states lies in shells that aren't named, such as most elements' outer s, or in no orbital, as between the atoms. At the lowest empty state it is so large that the named shells are a poor description. Most metals' empty p shells aren't projected on, so their neighbours' counts and shares take in part of that weight.", "The d shell of Y is wide enough to take in part of the neighbours' states, so its weight in the filled states can be too high.", "The remaining notes are on the crystal's structure and ground state.", "The gap of a halide in r²SCAN is typically 25 to 35% too narrow, by our tests."], "caution": "The crystal's structure or ground state is in some doubt; see the notes after the results.", "structure": {"origin_choice": 2, "cell": {"a": 5.158, "c": 10.73}, "sites": [["Li", "4a", 0, 0.25, 0.125], ["Y", "4b", 0, 0.25, 0.625], ["F", "16f", 0.1638, 0.0305, 0.794]], "relaxed_in": "r²SCAN", "starting_structure": "a calculated one from the Materials Project"}, "values": {"filled_shells": {"Y 4d": {"electrons_per_atom": 0.9, "centre_eV": -2.02, "lower_mark_eV": -2.6, "upper_mark_eV": -0.9}, "F 2p": {"electrons_per_atom": 5.6, "centre_eV": -1.18, "lower_mark_eV": -2.4, "upper_mark_eV": -0.2}}, "shares_within_0.3_eV_of_the_valence_band_top_percent": {"F 2p": 99, "Y 4d": 1, "the rest": 1}, "shares_within_0.3_eV_of_the_conduction_band_bottom_percent": {"Y 4d": 89, "F 2p": 8, "the rest": 3}, "shares_of_the_highest_filled_state_percent": {"F 2p": 99}, "shares_of_the_lowest_empty_state_percent": {"Y 4d": 6, "F 2p": 1, "the rest": 93}}, "ground_state": {"method": "r²SCAN", "program": "our DFT code", "energy_above_hull_meV_per_atom": 0, "magnetic_order": "none"}, "notes_on_the_results": {"notes": ["The remaining notes are on the crystal's structure and ground state.", "The crystal's relaxation began in space group C2/c with 12 atoms in the primitive cell, and ended within 0.03 Å of the higher symmetry of space group I4_1/a.", "Learned potentials relaxed some other structures of this formula and put them higher, and DFT didn't calculate them, so one may still be lower."]}, "run_times": {"this_property": ["Our DFT code, r²SCAN single point with density of states (12 atoms, 6×6×6 k-mesh, 12×12×12 k-mesh for the density of states): 21 s on 16 vCPUs (AMD EPYC)."]}}